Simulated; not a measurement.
{"molecule": "SiMe2(OMe)", "what": "The cross section and rate for the ionisation of methoxodimethylsilicon by electrons, with its polarisability, in the gas", "formula": "C3H9OSi", "ligands": {"Me": "methyl", "OMe": "methoxo"}, "about": "Each species is calculated as one molecule in vacuum, in its lowest form found. Molecules are chosen to fill series, and some have never been made.", "series": ["The ions of MMe2(OMe), in the gas", "The ions of Si(OMe)X2, in the gas", "The ions of SiMe2X, in the gas", "The ions of SiMeₙ(OMe), in the gas", "The ions of SiMe₃₋ₙ(OMe)ₙ, in the gas", "The ions of SiMe2(OMe)ₙ, in the gas"], "method": {"structure": "The lowest form found of the neutral, a doublet, from starts that the learned potential OrbMol-v2 proposed. It was relaxed in ωB97X-D3(BJ), in PySCF.", "cross_section": "The binary-encounter-Bethe (BEB) model of Kim and Rudd (Phys. Rev. A 50, 3954), a formula with no fitted constant, on the binding and kinetic energies of Hartree–Fock orbitals from PySCF 2.15.1. Those are in def2-TZVP. The level with the largest share (97%) of the orbital that ωB97X-D3(BJ)'s ion lacks is moved to ωB97M-V's vertical ionisation energy, as is any that lies above that, and the others keep Hartree–Fock's energies, which are often too deep. The rates depend strongly on those levels, so they're rougher than the peak. It's the total over all the ions that a collision gives, but leaves out excitation followed by autoionisation. Orbitals of like energies are listed together. Atoms beyond Ne have that basis uncontracted, and SBKJC core potentials, after Huo and Kim (Chem. Phys. Lett. 319, 576). Ionisation from those cores is left out.", "on_G₀W₀'s_levels": "The same sum, on ωB97X-D3(BJ)'s orbitals in that basis, with their binding energies from PySCF's G₀W₀ (density-fitted, by analytic continuation), and with no level moved. Each estimates a band of the photoelectron spectrum, without spin–orbit coupling, though beyond about 20 eV a real band often breaks up into satellites. Levels that DFT puts deeper than 40 eV only keep DFT's energies, and are marked so. A level's make-up is Löwdin's, in the free atoms' orbitals. Each spin has levels of its own, which only roughly stand for the ion's multiplets.", "dipole_and_polarisability": "ωB97M-V without its VV10 term, in PySCF, with all electrons in x2c-TZVPPall and diffuse functions. The polarisability is the electronic part alone, from the dipole in small static fields."}, "checks_against_measurements": ["On 13 measured peak cross sections of main-group molecules (etchants, CO2 and halides of Si, Ga, Ge and Sn), BEB on Hartree–Fock's levels is off by a mean of 1.54 Å² (20.6%), and it misses the limits that were set beforehand (20% in values, 50% in their differences, and 85% of those with the right sign). Its mean signed error is -9.8%, and its largest is 3.71 Å². Its differences between related molecules are 38% off, and 10 of the 11 that are clearly not zero have the right sign. On those 13, BEB on G₀W₀'s levels is off by 22.7%, and misses the limits too. On 7 more (alcohols, oxides of nitrogen and C2H2), which are too few to judge, the two are off by 12.5% and 20.6%, or 16.1% and 19.5% with a rough value for SiMe4.", "The rates, and the cross sections away from the peak, aren't checked.", "On 240 measured photoelectron bands up to 20 eV, of 50 small closed-shell molecules with no metal (matched in order), G₀W₀ is off by a mean of 0.24 eV (1.6%) and at most 1.0 eV, which passes the limit of 3% that was set beforehand. On 58 measured first bands of closed shells, many with heavy atoms, G₀W₀ is off by a mean of 0.15 eV (1.3%) and at most 0.5 eV, which passes the limit of 3% that was set beforehand. Radicals' aren't checked.", "On 16 measured polarisabilities (of hydrides, halides, three metallocenes and OsO4), ωB97M-V is off by a mean of 0.31 Å³ (3.6%), which passes the limit of 6% that was set beforehand, as do its trends. It had no case like this one, so this counts as unchecked."], "vertical_ionisation_energy_eV": {"ωB97M-V": 7.07, "PBE0-D3(BJ)": 7.25, "r²SCAN-D4": 7.25, "B2GP-PLYP-D3(BJ)": 7.18, "CCSD(T)": 7.22}, "Hartree–Fock_orbitals_[binding_eV,kinetic_eV,electrons]": [[8.3, 22.9, 1, "moved to the ionisation energy"], [11.4, 35.0, 1], [11.8, 36.6, 1], [12.3, 47.9, 1], [12.7, 43.1, 2], [13.0, 43.3, 1], [14.5, 30.1, 2], [14.7, 26.2, 4], [15.2, 24.3, 2], [15.4, 24.4, 1], [15.8, 25.7, 1], [16.7, 38.3, 2], [17.0, 34.8, 2], [18.5, 39.4, 1], [18.9, 37.2, 1], [25.0, 37.7, 3], [25.3, 34.5, 1], [26.0, 30.8, 2], [36.5, 68.8, 2], [305.6, 435.9, 6], [559.0, 794.4, 2]], "BEB_cross_section_Å²": {"8 eV": 0.174, "10 eV": 0.544, "12 eV": 0.885, "15 eV": 1.84, "20 eV": 4.69, "30 eV": 8.98, "50 eV": 12.5, "70 eV": 13.3, "100 eV": 12.9, "200 eV": 10.2, "500 eV": 5.99, "1000 eV": 3.63}, "its_peak": {"eV": 74, "Å²": 13.3}, "BEB_rate_coefficient_for_Maxwellian_electrons_m³_per_s": {"kT = 2 eV": {"value": 6.3e-16, "with_the_methods'_highest_and_lowest_ionisation_energies": [5.6e-16, 6.3e-16]}, "kT = 3 eV": {"value": 3.5e-15, "with_the_methods'_highest_and_lowest_ionisation_energies": [3.2e-15, 3.5e-15]}, "kT = 5 eV": {"value": 1.9e-14, "with_the_methods'_highest_and_lowest_ionisation_energies": [1.8e-14, 1.9e-14]}, "kT = 10 eV": {"value": 9.2e-14, "with_the_methods'_highest_and_lowest_ionisation_energies": [9e-14, 9.2e-14]}}, "on_G₀W₀'s_levels": {"G₀W₀_levels_[binding_eV,kinetic_eV,electrons,make-up]": [[7.5, 24.7, 1, "52% Si 3p"], [10.6, 45.0, 1, "41% O 2p, 38% C 2p"], [10.9, 45.9, 1, "42% O 2p, 37% C 2p"], [11.2, 46.8, 1, "51% O 2p, 23% C 2p"], [11.6, 44.7, 1, "45% O 2p, 26% C 2p"], [11.9, 40.1, 2, "38% C 2p, 32% O 2p"], [13.7, 31.8, 2, "54% C 2p, 26% H 1s"], [14.0, 26.8, 4, "59% C 2p, 36% H 1s"], [14.5, 24.8, 3, "58% C 2p, 32% H 1s"], [14.8, 26.2, 1, "54% C 2p, 20% H 1s"], [15.6, 34.2, 4, "45% C 2p, 27% O 2p"], [17.1, 38.1, 2, "38% O 2p, 31% C 2p"], [22.2, 40.9, 2, "44% C 2s, 34% H 1s"], [22.3, 35.5, 2, "48% C 2s, 35% H 1s"], [22.9, 31.2, 2, "48% C 2s, 32% H 1s"], [31.0, 68.8, 2, "65% O 2s"], [279.6, 435.5, 6, "99% C 1s", "DFT's"], [522.7, 793.8, 2, "100% O 1s", "DFT's"]], "BEB_cross_section_Å²": {"8 eV": 0.0704, "10 eV": 0.382, "12 eV": 0.827, "15 eV": 2.15, "20 eV": 5.48, "30 eV": 10.2, "50 eV": 14.0, "70 eV": 14.7, "100 eV": 14.2, "200 eV": 11.2, "500 eV": 6.52, "1000 eV": 3.93}, "its_peak": {"eV": 72, "Å²": 14.7}, "BEB_rate_coefficient_for_Maxwellian_electrons_m³_per_s": {"kT = 2 eV": 5.4e-16, "kT = 3 eV": 3.5e-15, "kT = 5 eV": 2.1e-14, "kT = 10 eV": 1e-13}, "agreement": "Its first level, at 7.53 eV, is 7% above ωB97M-V's vertical ionisation energy. Its peak is 11% above that on Hartree–Fock's levels, and its rate at kT = 3 eV is 1% above theirs."}, "in_ωB97M-V": {"dipole_moment_D": 1.01, "mean_polarisability_Å³": 11.3}, "atoms_in_ωB97X-D3(BJ)_Å": "Si 0.000 0.000 0.000; C 0.369 -0.654 1.713; H -0.314 -1.475 1.979; H 1.402 -1.029 1.774; H 0.245 0.152 2.456; C 1.138 1.431 -0.441; H 1.008 2.254 0.283; H 0.943 1.822 -1.451; H 2.190 1.103 -0.405; C -2.203 1.228 -0.993; O -1.576 0.515 0.055; H -3.250 1.416 -0.709; H -1.711 2.201 -1.171; H -2.195 0.654 -1.936", "run_times": ["ωB97X-D3(BJ) relaxations of a neutral species, with its vibrations, and its single points in four functionals and with spin–orbit coupling, and its ions at that structure, its Hartree–Fock orbitals and its dipole in small fields, in PySCF (14 atoms): 643 s on 4 vCPUs (AMD EPYC).", "ωB97X-D3(BJ) single points of a neutral and its cation, with the neutral's Hartree–Fock orbitals and G0W0 levels, in PySCF (14 atoms): 59 s on 4 vCPUs (AMD EPYC)."]}